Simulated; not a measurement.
{"formula": "Ca5RhAg4", "space_group": "P4/mmm", "property": "orbital make-up of the electronic states", "method": {"name": "r²SCAN, with Löwdin's projections of the states", "program": "our DFT code", "known_error": "In our tests on 61 crystals, our DFT code and VASP agreed within 0.05 eV on a centre and 1 point on a share nine times in ten, but another choice of orbitals often changes a share by 10 to 60% of itself, and typically moves a centre by 0.1 eV, or by 0.3 for an early metal's d and 0.7 for a metal's p."}, "notes": ["Our DFT code projects the states on free atoms' orbitals, made orthogonal by Löwdin's method, and our own script averages over energy, so counts and shares are approximate.", "A shell's centre is the mean energy of the middle 80% of its filled states, over all its element's atoms, and its marks are the means around their 10% and 90% points. Its count includes its share of the bonds, so a formally empty shell has one too.", "Energies are from the Fermi level, and states are counted down to −12 eV. A shell may have gaps between its marks, so its centre is a mean and needn't be a level. Weight in a distant band can pull a mark far out, and the centre too.", "Densities of states are of both spins, and are converged to about 5%, except beside narrow peaks and in dips. Those at the Fermi level are averaged over about 0.1 eV, so beside a steep edge they take in its tail.", "The empty d shell of Ca is projected on for the shares, and not for the counts.", "The d shell of Ca is wide enough to take in part of the neighbours' states, so its weight at the Fermi level can be too high."], "caution": "Some of these results are doubtful; see the notes after them.", "structure": {"cell": {"a": 3.581, "c": 18.561}, "sites": [["Ca", "1a", 0, 0, 0], ["Ca", "2g", 0, 0, 0.2047], ["Ca", "2g", 0, 0, 0.4133], ["Rh", "1d", 0.5, 0.5, 0.5], ["Ag", "2h", 0.5, 0.5, 0.1024], ["Ag", "2h", 0.5, 0.5, 0.3088]], "relaxed_in": "r²SCAN", "starting_structure": "a calculated one from the Alexandria database"}, "values": {"filled_shells": {"Rh 4d": {"electrons_per_atom": 9.0, "centre_eV": -1.7, "lower_mark_eV": -2.4, "upper_mark_eV": -1.1}, "Ag 4d": {"electrons_per_atom": 9.9, "centre_eV": -5.09, "lower_mark_eV": -5.4, "upper_mark_eV": -4.7}}, "states_at_the_fermi_level_per_eV_per_atom": 0.62, "mean_states_per_eV_per_atom_in_ranges_from_the_fermi_level": {"−1.5 to 0 eV": 0.51, "−0.3 to 0 eV": 0.48, "0 to 0.3 eV": 0.68, "0 to 1.5 eV": 0.59}, "shares_at_the_fermi_level_percent": {"Ca 3d": 52, "Rh 4d": 6, "Ag 4d": 2, "the rest": 40}, "states_at_the_fermi_level_per_eV_per_atom_of_its_element": {"Ca 3d": 0.64, "Rh 4d": 0.35, "Ag 4d": 0.027}}, "ground_state": {"method": "r²SCAN", "program": "our DFT code", "energy_above_hull_meV_per_atom": 37, "magnetic_order": "none"}, "notes_on_the_results": {"notes": ["Within 1.5 eV of the Fermi level the density of states, per eV and atom and averaged over about 0.1 eV, is highest (1.15) at −1.45 eV. It stays above half of that from −2.48 to −1.18 eV, which reaches beyond those 1.5 eV. Within 1.5 eV of the Fermi level it is lowest (0.29) at −0.65 eV.", "The rest of the states lies in shells that aren't named, such as most elements' outer s, or in no orbital, as between the atoms. At the Fermi level it is so large that the named shells are a poor description. Most metals' empty p shells aren't projected on, so their neighbours' counts and shares take in part of that weight."]}, "run_times": {"this_property": ["Our DFT code, r²SCAN single point with density of states, 2 runs (10 atoms, 300 k-points, 1,296-point k-mesh for the density of states): 20 to 26 s each on 16 vCPUs (AMD EPYC).", "Of these, the runs added for the analysis of the shells (methods run: r²SCAN) used 5.3 vCPU-minutes.", "Of these, the runs added for the analysis of the Fermi level (methods run: r²SCAN) used 6.9 vCPU-minutes.", "A calculation may also rest on runs that weren't added for it."]}}